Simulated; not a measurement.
{"series": "Atoms on a site of P, beside another of the same across the layer, in monolayer phosphorene", "what_changes": "what is put in", "about": "These values are gathered from the members' own records, and the series may have further members that aren't given here. A pair of members is compared in the methods that have both. The methods disagree on it if two put it in opposite orders, each by more than any stated margin, and it's otherwise too close to tell if one is within that margin. Signs are counted likewise. A percentage is null where the mean size is within the margin. Agreement between methods doesn't show that they're right.", "quantities": [{"quantity": "the neutral defect's formation energy, with every element from its own phase, in eV", "methods_and_checks": ["Plane-wave DFT, of single defects or pairs in free-standing monolayers, in cells of 72 to 252 sites at Γ, with no spin–orbit coupling. Each charge's lowest shape and spin was searched for, and charged cells are corrected to a lone defect. HSE06, r²SCAN+rVV10 and rev-vdW-DF2 are relaxed on their own lattices. The screened hybrid, whose exact exchange follows the sheet's screening, is a single point on HSE06's structure. X_Y is X on a site of Y, v a vacancy, ad an adatom and i an interstitial. The levels missed their lab check, by about 15% of the gap against 12 that were measured on substrates, and ordered those no better than chance. HSE06's type of doping was right in 24 of 26 cases. No formation energy was checked against a measurement."], "members": [{"member": "C_P–C_P(across)", "HSE06": 2.27, "r²SCAN+rVV10": 2.23, "rev-vdW-DF2": 2.04}, {"member": "N_P–N_P(across)", "note": "The defect overlaps its images, so this value depends on the cell's size. In r²SCAN+rVV10 it moves by +0.15 eV from Γ to the zone's boundary.", "HSE06": 2.45, "r²SCAN+rVV10": 1.82, "rev-vdW-DF2": 1.76}, {"member": "O_P–O_P(across)", "HSE06": -2.94, "r²SCAN+rVV10": -3.25, "rev-vdW-DF2": -3.4}, {"member": "Cl_P–Cl_P(across)", "note": "The defect overlaps its images, so this value depends on the cell's size. In r²SCAN+rVV10 it moves by +0.14 eV from Γ to the zone's boundary. The defect bends or strains the whole cell, so its energies depend on the cell's size, and a substrate would change them.", "HSE06": 0.29, "r²SCAN+rVV10": -0.11, "rev-vdW-DF2": -0.24}], "agreement": {"margin": 0.1, "all methods": {"on_each_member's_sign": {"agree": 3, "disagree": 1}, "on_each_pair's_order": {"agree": 5, "disagree": 1}}, "r²SCAN+rVV10 against HSE06": {"on_each_member's_sign": {"agree": 3, "disagree": 1}, "on_each_pair's_order": {"agree": 5, "disagree": 1}, "mean_difference": -0.345, "mean_absolute_difference_as_percent_of_the_mean_size": 17.4, "mean_absolute_difference_in_changes_between_members_as_percent_of_their_mean_size": 10.2}, "rev-vdW-DF2 against HSE06": {"on_each_member's_sign": {"agree": 3, "disagree": 1}, "on_each_pair's_order": {"agree": 5, "disagree": 1}, "mean_difference": -0.478, "mean_absolute_difference_as_percent_of_the_mean_size": 24.0, "mean_absolute_difference_in_changes_between_members_as_percent_of_their_mean_size": 8.0}}}, {"quantity": "the (0/-1) level, in eV above the middle of each method's own gap", "methods_and_checks": ["Plane-wave DFT, of single defects or pairs in free-standing monolayers, in cells of 72 to 252 sites at Γ, with no spin–orbit coupling. Each charge's lowest shape and spin was searched for, and charged cells are corrected to a lone defect. HSE06, r²SCAN+rVV10 and rev-vdW-DF2 are relaxed on their own lattices. The screened hybrid, whose exact exchange follows the sheet's screening, is a single point on HSE06's structure. X_Y is X on a site of Y, v a vacancy, ad an adatom and i an interstitial. The levels missed their lab check, by about 15% of the gap against 12 that were measured on substrates, and ordered those no better than chance. HSE06's type of doping was right in 24 of 26 cases. No formation energy was checked against a measurement."], "members": [{"member": "C_P–C_P(across)", "note": "HSE06's gap is 1.60 eV. At the charge -1 the carrier is lower when spread over the cell in HSE06 and r²SCAN+rVV10, where a higher state that holds it is counted.", "HSE06": 1.18, "screened hybrid": 1.09, "r²SCAN+rVV10": 1.03}, {"member": "N_P–N_P(across)", "note": "HSE06's gap is 1.60 eV.", "HSE06": 0.36, "screened hybrid": 0.35, "r²SCAN+rVV10": 0.29, "rev-vdW-DF2": 0.26}, {"member": "O_P–O_P(across)", "note": "HSE06's gap is 1.60 eV. At the charge -1 the carrier is lower when spread over the cell in HSE06 and r²SCAN+rVV10, where a higher state that holds it is counted.", "HSE06": 1.25, "screened hybrid": 1.09, "r²SCAN+rVV10": 1.06, "rev-vdW-DF2": 1.21}, {"member": "Cl_P–Cl_P(across)", "note": "No such level was found in or near the gap."}], "agreement": {"margin": 0.1, "all methods": {"on_each_member's_sign": {"agree": 3, "disagree": 0}, "on_each_pair's_order": {"agree": 2, "disagree": 0, "too_close_to_tell": 1}}, "screened hybrid against HSE06": {"on_each_member's_sign": {"agree": 3, "disagree": 0}, "on_each_pair's_order": {"agree": 2, "disagree": 0, "too_close_to_tell": 1}, "mean_difference": -0.0867, "mean_absolute_difference_as_percent_of_the_mean_size": 9.3, "mean_absolute_difference_in_changes_between_members_as_percent_of_their_mean_size": 16.9}, "r²SCAN+rVV10 against HSE06": {"on_each_member's_sign": {"agree": 3, "disagree": 0}, "on_each_pair's_order": {"agree": 2, "disagree": 0, "too_close_to_tell": 1}, "mean_difference": -0.137, "mean_absolute_difference_as_percent_of_the_mean_size": 14.7, "mean_absolute_difference_in_changes_between_members_as_percent_of_their_mean_size": 13.5}, "rev-vdW-DF2 against HSE06": {"on_each_member's_sign": {"agree": 2, "disagree": 0}, "on_each_pair's_order": {"agree": 1, "disagree": 0}, "mean_difference": -0.07, "mean_absolute_difference_as_percent_of_the_mean_size": 8.7, "mean_absolute_difference_in_changes_between_members_as_percent_of_their_mean_size": 6.7}}}]}